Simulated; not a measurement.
{"formula": "YRh3O6", "space_group": "Cmmm", "property": "relaxed structure and formation energy", "method": {"name": "r²SCAN", "program": "dft", "known_error": "On oxides and halides in our tests, it missed measured formation enthalpies by 0.07 eV per atom and volumes by 1% on average. Its competing phases and elements may have used any of our builds. Put on one zero, their energies agreed within 0.13 meV per atom in nine of ten, but about one magnetic run in fifty ended in another state."}, "notes": ["A learned potential took the relaxation's first steps, and DFT finished it. No distortion of lower symmetry was looked for, except any that an order of spins or orbitals brings, so the crystal may be unstable against one.", "The hull is built from a list of measured and predicted phases of these elements, in the same method. Most of those were relaxed by a learned potential and then loosely by DFT, which in a few left the potential's cell as it was.", "In our tests the cohesive energies of 22 transition metals missed by 0.4 eV per atom on average, and a compound carries its elements' errors in proportion.", "The states at the Fermi level are averaged over about 0.1 eV.", "A label such as Rh1 counts that element's sites, in the structure's order.", "The formation energy is relative to hcp Y (ferromagnetic in r²SCAN, unlike the real metal; the moments lower that metal by about 40 meV per Y atom), fcc Rh and O₂ molecules.", "Our list of phases has no other structure of this formula, so none was compared.", "Without a U, r²SCAN can turn an insulating oxide or halide with moments into a metal.", "The calculation leaves out spin–orbit coupling, which is strong on Rh, and can change or remove the moments, and with them the order and any gap.", "r²SCAN can give a metal moments that are too large, or that the real one lacks, and can choose the wrong order."], "caution": "Some of these results are doubtful; see the notes after them.", "structure": {"cell": {"a": 7.114, "b": 10.032, "c": 3.256}, "sites": [["Y", "2a", 0, 0, 0], ["Rh", "2b", 0.5, 0, 0], ["Rh", "4f", 0.25, 0.25, 0.5], ["O", "4j", 0, 0.1547, 0.5], ["O", "8p", 0.2021, 0.3685, 0]], "relaxed_in": "r²SCAN", "before_relaxation": {"source": "a calculated one from the Alexandria database", "space_group": "Cmmm", "cell": {"a": 7.207, "b": 10.143, "c": 3.299}, "sites": [["Y", "2a", 0, 0, 0], ["Rh", "2b", 0.5, 0, 0], ["Rh", "4f", 0.25, 0.25, 0.5], ["O", "4j", 0, 0.154, 0.5], ["O", "8p", 0.2024, 0.3687, 0]]}}, "values": {"formation_energy_eV_per_atom": -1.629, "energy_above_hull_meV_per_atom": 40, "cohesive_energy_eV_per_atom": 5.38, "band_gap_eV": 0.0, "states_at_fermi_level_per_eV_per_atom": 0.27, "unenhanced_sommerfeld_coefficient_mJ_per_K2_per_mol_of_atoms": 0.63, "density_g_per_cm3": 7.05, "volume_Å3_per_atom": 11.62, "magnetic_order": "antiferromagnetic", "kind_of_order_is_decided_in_this_method": true, "net_moment_μB_per_formula_unit": 0.0, "dimensions_of_bonding": 3, "is_polar": false, "nearest_neighbours_Å": {"Rh–O": 1.95, "Y–O": 2.25}, "neighbours": {"Y": "8 O (4 at 2.25 and 4 at 2.50 Å) [distorted YO₈ cube]", "Rh1": "4 O at 1.95 Å [RhO₄ square, angles 85 to 95°]", "Rh2": "6 O (2 at 2.02 and 4 at 2.04 Å) [RhO₆ octahedron, angles 74 to 106°]", "O1": "2 Rh at 2.02 Å (123° apart) and 2 Y at 2.25 Å", "O2": "3 Rh (1 at 1.95 and 2 at 2.04 Å) and 1 Y at 2.50 Å"}, "shortest_distances_of_other_pairs_Å": {"Y–Y": 3.26, "Rh–Rh": 3.26, "Y–Rh": 3.48}, "lowest_mixture_of_other_formulas": [{"formula": "Rh2O3", "space_group": "Pbcn", "share_of_atoms": 0.5, "formation_energy_eV_per_atom": -0.894, "structure_is_from": "the Materials Project"}, {"formula": "YRhO3", "space_group": "Pnma", "share_of_atoms": 0.5, "formation_energy_eV_per_atom": -2.443, "structure_is_from": "the Materials Project"}], "energy_above_that_mixture_meV_per_atom": 40}, "notes_on_the_results": {"notes": ["Through its 8 O, Y shares edges with 2 Y and 10 Rh. Through its 4 O, Rh1 shares edges with 2 Y, and corners with 8 Rh (Rh–O–Rh 121°). Through its 6 O, Rh2 shares edges with 4 Y and 2 Rh, and corners with 6 Rh (Rh–O–Rh 121 to 123°).", "The relaxed crystal is itself among the listed phases, one from Alexandria.", "A non-collinear magnetic order, of which none was calculated, is likely to be lower.", "In its magnetic order, a distortion shifts atoms by up to 0.03 Å, which is averaged out in the structure that is given.", "It has no gap, as the valence and conduction bands overlap, by at least 0.32 eV."]}, "run_times": {"relaxation_and_ground_state": ["The learned potential PET-MAD, first guess at the structure, which DFT may not use (10 atoms): 14 s on 4 vCPUs (AMD EPYC).", "r²SCAN single point, 9 runs (10 atoms): from 7 s (240 k-points, light settings) to 19 s (250 k-points, spin-polarised, light settings) on 4 vCPUs (AMD EPYC), summing to 1.9 min.", "r²SCAN single point, 13 runs (spin-polarised): from 10 s (20 atoms, 5×5×5 k-mesh, light settings) to 63 s (40 atoms, 192 k-points) on 16 vCPUs, summing to 4.8 min.", "r²SCAN relaxation, 2 runs (spin-polarised): 16 s (10 atoms, 324 k-points, 5 steps) and 72 s (40 atoms, 108 k-points, 6 steps) on 16 vCPUs (AMD EPYC).", "r²SCAN single point with band energies, 2 runs (40 atoms, 192 k-points, spin-polarised): 54 s (bands at 19 k-points) and 96 s (bands at 104 k-points) on 16 vCPUs (AMD EPYC).", "Together these used 2.5 vCPU-hours."]}}